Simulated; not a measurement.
{"step": "H in the O vacancy → the vacancy + H on a nearby anion, in a cell of charge +1", "site": "a vacancy of O", "place": "1.8 Å into the amorphous Al₂O₃ from interface 1, the upper As-terminated (001) face of In₀.₅Ga₀.₅As under Al₂O₃", "stack": "Al₂O₃ on As-terminated In₀.₅Ga₀.₅As(001)", "series": ["the reactions of one O vacancy (at O214, a vacancy of O) in a stack of Al₂O₃ on As-terminated In₀.₅Ga₀.₅As(001), by the reagent", "the step H in the O vacancy → the vacancy + H on a nearby anion, in a cell of charge +1, at the O vacancy of amorphous Al₂O₃ in a stack of Al₂O₃ on As-terminated In₀.₅Ga₀.₅As(001), by its depth at interface 1, the upper As-terminated (001) face of In₀.₅Ga₀.₅As under Al₂O₃"], "model": "The clean cell has 247 atoms and is 11.8 × 11.7 Å in the plane. It repeats 20 Å of In₀.₅Ga₀.₅As and 12 Å of amorphous Al₂O₃, with no vacuum. The cell is a periodic stack of 20 Å of In₀.₅Ga₀.₅As(001), at its own r²SCAN lattice in the plane, and 12 Å of amorphous Al₂O₃, of about 3.2 g/cm³. The alloy is ordered, with In and Ga in alternate planes that are normal to the interface. The channel's two faces have 13 As–Al and 4 As–H bonds, and 4 As–As between their own atoms. The film has just enough oxygen to close every shell. The learned potentials NEP89 and PET-MAD melted the film and cooled it over about 110 ps, with restraints that kept the faces' chosen bonds, the layers and a small dipole, and kept it from crystallising. It was chosen from several such quenches for a clean gap and a weak field in the channel, in r²SCAN. r²SCAN made and undid 12 defects in it, to let it settle, and relaxed its atoms and its period. A real interface has many local structures, and this is only one model. Its faces' As was allowed to bond to the film's metal but not to O, which sets a large dipole. Seven As atoms there are threefold. In HSE06 the film's bands, and probably its defects' levels with them, lie 1.7 eV lower against the channel than on a cation-terminated (001) face, and the barrier for electrons is 1.1 eV in place of 2.8. Measured barriers are nearer the latter.", "method": "Plane-wave PAW DFT in our DFT code, with waves that fade out about a cutoff of 510 eV and end at 561, the one k-point (¼, ¼, ¼) and 0.01 eV of Gaussian smearing. A model of springs sketched routes for this step, with its possible partners and the sides from which they meet. A learned potential followed those, and proposed 4 routes. The meta-GGA r²SCAN took a single point at each one's top, and relaxed the ends of the lowest 1, with all atoms free in a fixed lattice. It ran a climbing-image nudged elastic band of five inner images on 1 of them. The screened hybrid HSE06 then relaxed that route's ends and band again. The values in the double range-separated hybrid HISS are single points on HSE06's structures. A charge's periodic images are removed by this study's own solution of Komsa and Pasquarello's model for layered dielectrics. A band edge is the bulk's in the same functional, lined up by the potential in its layer. Every functional's start, top and end were solved with a search for lower electronic states. This is one step at one site of one model, and another mechanism can be lower. The energies have no vibrations, tunnelling or temperature.", "known_errors": "Against 10 measured activation energies of H₂'s reaction with dangling bonds and of the H's loss, with zero-point terms, HSE06 was 0.35 eV off on average (16% of their size). That missed our marks, but beat predicting no change between like cases. The others' mean misses were: HISS 0.36 eV (17%), r²SCAN 0.39 eV (18%). At the Si and Ge of a channel, its barriers counted from H₂ in the gas were on average 0.33 eV too low (21%), and its energies to free an H atom 0.48 eV too high (18%). Some of the measured barriers count from H₂ dissolved in the oxide, which could move that first error by 0.1 eV (6%) either way. Those are all in Si, SiGe, SiC or SiO₂, and no other material's, passivant's or step's energy was checked. In 162 cases drawn at random, a wider search from another seed found a top over 0.1 eV lower in r²SCAN for 11, by up to 1.05 eV (65% of its barrier). In 124 cases, VASP's r²SCAN barrier on the same structures differed by 0.01 eV on average (0.9%).", "notes": ["In HSE06 and r²SCAN the program warned that an end may lie above its minimum, which would make the barrier from it too low.", "In HSE06 an atom over 5 Å away moves by over 0.4 Å between the ends, so the energies may include a change in the stack itself.", "In HSE06 the path passes a well of at least 0.25 eV, so it is more than one step, and only one of its tops was climbed.", "In HSE06 the path dips at least 0.20 eV under its end on that side of the top, so the barrier from that dip is higher.", "In r²SCAN the path passes a well of at least 0.45 eV, so it is more than one step, and only one of its tops was climbed.", "In r²SCAN the path dips at least 0.40 eV under its end on that side of the top, so the barrier from that dip is higher.", "The two paths differ in whether O137–Al138 and O139–Al190 change, so some of the functionals' spread may come from that."], "conventions": "The reaction energy is the end's less the start's. Each is this route's own local minimum, with the reactants or the products side by side, and their lowest form can lie well under it. Atoms keep their numbers in the clean stack, but for added ones and the site's own H, which follow those, and z runs across the layers. Each near atom is given in one periodic image, so a bond may cross the cell's edge. An IAO charge is an atom's charge in our DFT code's intrinsic atomic orbitals. This thin cell's gap is wider than the bulk's, so it can hold a carrier on atoms that it would leave in a thick layer.", "bonds_in_HSE06": {"broken": ["Al113–O186", "Al135–H248", "O139–Al155", "Al179–H248"], "formed": ["Al113–O201", "Al135–Al179", "O137–Al138", "O139–Al190", "O186–H248"]}, "barrier_eV": {"HSE06": 1.28, "HISS": 1.49, "r²SCAN": 1.24}, "reverse_barrier_eV": {"HSE06": 0.64, "HISS": 0.72, "r²SCAN": 0.46}, "reaction_energy_eV": {"HSE06": 0.64, "HISS": 0.78, "r²SCAN": 0.78}, "agreement_of_the_functionals": {"spread_of_the_barrier": "0.25 eV, or 20% of HSE06's barrier", "all_give_the_reaction_energy_one_sign": true}, "paths": {"HSE06": {"distance_along_it_angstrom": [0.0, 1.76, 3.33, 4.93, 5.97, 7.47, 9.01], "uncorrected_energy_eV": [0.0, 1.3, 0.8, 0.43, 0.64, 0.68, 0.63], "lengths_angstrom": {"Al113–O186": [1.79, 1.79, 1.8, 1.83, 2.43, 3.16, 3.31], "Al113–O201": [3.33, 3.32, 3.16, 2.87, 1.96, 1.82, 1.82], "Al113–H248": [2.78, 2.04, 2.56, 2.77, 2.97, 2.6, 2.67], "Al135–Al179": [2.84, 2.57, 2.54, 2.61, 2.56, 2.52, 2.51], "Al135–H248": [1.76, 2.13, 2.62, 3.12, 3.29, 3.58, 3.55], "O137–Al138": [2.62, 2.6, 2.58, 2.59, 2.6, 2.6, 2.1], "O139–Al155": [2.11, 2.12, 2.09, 2.07, 1.98, 2.28, 2.96], "O139–Al190": [2.94, 2.94, 2.95, 2.89, 2.87, 2.85, 2.2], "Al179–H248": [1.65, 2.25, 3.61, 4.5, 4.57, 4.35, 4.28], "O186–H248": [3.2, 2.82, 2.89, 2.46, 2.2, 1.01, 1.01]}}, "r²SCAN": {"distance_along_it_angstrom": [0.0, 0.93, 2.09, 3.77, 5.55, 6.89, 8.05], "uncorrected_energy_eV": [0.0, 0.1, 1.26, 0.82, 0.38, 0.83, 0.78], "lengths_angstrom": {"Al113–O186": [1.79, 1.8, 1.79, 1.82, 1.85, 2.82, 3.18], "Al113–O201": [3.3, 3.26, 3.25, 3.03, 2.76, 1.86, 1.82], "Al113–H248": [2.74, 2.58, 1.92, 2.6, 2.91, 2.7, 2.6], "Al135–Al179": [2.84, 2.82, 2.57, 2.56, 2.61, 2.55, 2.52], "Al135–H248": [1.75, 1.76, 2.18, 2.7, 3.35, 3.3, 3.56], "O139–Al155": [2.09, 2.08, 2.1, 2.06, 2.03, 2.01, 2.64], "Al179–H248": [1.66, 1.67, 2.33, 3.78, 4.75, 4.33, 4.34], "O186–H248": [3.18, 3.15, 2.76, 2.86, 2.43, 1.84, 1.02]}}}, "hydrogen's_vibrations_in_r²SCAN": {"moving_atoms_with_all_others_held": ["H248"], "harmonic_modes_per_cm": {"start": [760, 1058, 1769], "top": ["492i", 789, 912], "end": [651, 1071, 2460]}, "zero_point_energy_to_add_eV": {"barrier": {"H": -0.117, "D": -0.083}, "reverse_barrier": {"H": -0.154, "D": -0.109}, "reaction_energy": {"H": 0.037, "D": 0.026}}}, "rates": {"about": "Estimates as (kT/h) exp(−barrier/kT), with any zero-point term above, and with no entropy or tunnelling. They are for atoms that already lie as at that end, so the supply of a reactant isn't in them. A barrier under 0.15 eV has none, nor has a path with no top between its ends, or an end that is held or that lies over a dip. The isotope ratio is from the harmonic partition functions of the modes above. An error of 0.1 eV is a factor of 18 at 125 °C, and of 6 at 400 °C.", "forward at 125 °C": {"log10_per_second": {"HSE06": -1.8, "HISS": -4.5, "r²SCAN": -1.3}, "spread_in_decades": 3.2, "rate_over_that_with_D_for_every_moving_H": 2.7}, "forward at 400 °C": {"log10_per_second": {"HSE06": 4.4, "HISS": 2.9, "r²SCAN": 4.7}, "spread_in_decades": 1.8, "rate_over_that_with_D_for_every_moving_H": 1.9}}, "electrons_in_HSE06": {"gap of In₀.₅Ga₀.₅As, eV": 0.52, "start": {"iao_charges": {"H248": -0.23, "Al179": 1.19, "Al135": 0.89, "Al113": 1.0, "Al184": 1.38, "O186": -0.91}}, "top": {"iao_charges": {"H248": -0.01, "Al179": 0.94, "Al135": 0.68, "Al113": 1.04, "Al184": 1.37, "O186": -0.91}}, "end": {"iao_charges": {"H248": 0.34, "Al179": 0.85, "Al135": 0.65, "Al113": 1.01, "Al184": 1.36, "O186": -0.81}}}, "ends_in_HSE06": {"start": [{"atom": "H248", "bonds_angstrom": {"Al179": 1.653, "Al135": 1.756}, "bond_angles_degrees": [113.0]}, {"atom": "Al179", "bonds_angstrom": {"H248": 1.653, "O201": 1.672, "O148": 1.784, "O172": 1.855}, "bond_angles_degrees": [85.5, 91.4, 106.5, 116.2, 122.8, 130.8]}, {"atom": "Al135", "bonds_angstrom": {"H248": 1.756, "O153": 1.79, "O128": 1.809, "As98": 2.301}, "bond_angles_degrees": [88.3, 90.6, 99.8, 104.0, 111.8, 151.7]}, {"atom": "Al113", "bonds_angstrom": {"O222": 1.701, "O186": 1.791, "As97": 2.335}, "bond_angles_degrees": [101.2, 113.8, 142.8]}, {"atom": "Al184", "bonds_angstrom": {"O215": 1.711, "O187": 1.748, "O172": 1.758, "O221": 1.782}, "bond_angles_degrees": [93.0, 96.1, 96.4, 114.0, 122.3, 131.5]}, {"atom": "O186", "bonds_angstrom": {"Al113": 1.791, "Al223": 1.797, "Al162": 1.809}, "bond_angles_degrees": [107.1, 115.6, 136.1]}], "end": [{"atom": "H248", "bonds_angstrom": {"O186": 1.014}}, {"atom": "Al179", "bonds_angstrom": {"O201": 1.796, "O148": 1.812, "O172": 1.894, "Al135": 2.512}, "bond_angles_degrees": [83.7, 104.0, 105.0, 114.3, 116.7, 125.0]}, {"atom": "Al135", "bonds_angstrom": {"O153": 1.816, "O128": 1.863, "As98": 2.372, "Al179": 2.512}, "bond_angles_degrees": [87.8, 90.0, 93.3, 103.7, 127.9, 140.1]}, {"atom": "Al113", "bonds_angstrom": {"O222": 1.688, "O201": 1.819, "As97": 2.36}, "bond_angles_degrees": [114.8, 119.5, 125.6]}, {"atom": "Al184", "bonds_angstrom": {"O215": 1.717, "O187": 1.732, "O172": 1.768, "O221": 1.807}, "bond_angles_degrees": [89.4, 91.3, 94.8, 113.3, 128.9, 130.8]}, {"atom": "O186", "bonds_angstrom": {"H248": 1.014, "Al223": 1.793, "Al162": 1.808}, "bond_angles_degrees": [114.7, 121.8, 123.5]}]}, "near_atoms_in_HSE06_angstrom": {"start": {"H248": [0.38, 0.81, 0.98], "As97": [-0.43, -1.26, -1.58], "Al113": [-1.45, -1.24, 0.53], "Al135": [0.5, 2.29, 0.04], "Al179": [1.85, 0.22, 1.45], "O201": [1.82, -1.42, 1.12], "O186": [-2.71, 0.02, 0.71], "O153": [-1.15, 2.71, 0.57], "As98": [2.03, 1.78, -1.6], "Al162": [-2.76, 1.83, 0.67], "O222": [-1.74, -2.2, 1.9], "O172": [1.63, 0.9, 3.16], "O128": [1.21, 3.39, 1.29], "O148": [3.45, 0.99, 1.5], "Al184": [0.11, 1.47, 3.83], "Al117": [2.92, -2.73, 1.41], "In89": [-2.71, -2.06, -2.72], "Al200": [-0.48, 3.96, 1.85], "O187": [-1.39, 0.64, 4.19], "O215": [-0.62, 2.94, 3.34], "O198": [-3.29, 1.92, 2.42], "Al223": [-4.17, -0.79, 1.37], "Al190": [-2.1, -3.28, 3.16], "O139": [-4.01, -1.05, 3.13], "O247": [-4.95, -2.07, 0.58], "O116": [-5.4, 0.51, 1.36], "Al155": [-4.82, -2.75, 4.07], "Al138": [3.98, 2.78, 5.93], "O137": [4.4, 5.21, 5.05]}, "top, those over 0.1 Å from the start": {"H248": [0.0, 0.0, 0.0], "As97": [-0.32, -1.12, -1.52], "Al135": [0.53, 2.06, 0.16], "Al179": [1.72, 0.17, 1.43], "O153": [-1.15, 2.6, 0.6], "As98": [2.07, 1.91, -1.62], "O172": [1.6, 0.82, 3.22], "In89": [-2.72, -1.95, -2.7]}, "end, those over 0.1 Å from the start": {"H248": [-2.16, -0.24, -0.23], "As97": [-0.67, -0.96, -1.49], "Al113": [-0.16, -1.77, 0.67], "Al135": [0.5, 2.07, 0.25], "Al179": [1.72, 0.27, 1.5], "O201": [1.56, -1.49, 1.2], "O186": [-2.86, 0.14, 0.4], "As98": [2.06, 1.9, -1.52], "Al162": [-2.78, 1.93, 0.63], "O222": [-1.25, -2.48, 1.73], "O172": [1.7, 0.82, 3.32], "O148": [3.43, 0.86, 1.56], "Al117": [2.83, -2.84, 1.34], "O187": [-1.36, 0.74, 4.12], "Al223": [-4.04, -0.91, 1.24], "Al190": [-2.2, -3.13, 3.06], "O139": [-3.34, -1.25, 2.84], "O247": [-4.99, -2.21, 0.68], "O116": [-5.34, 0.32, 1.43], "Al155": [-4.96, -3.23, 4.33], "Al138": [4.0, 2.9, 5.87], "O137": [4.3, 4.88, 5.25]}}, "run_times": ["r²SCAN relaxation in our DFT code (247 atoms): 162 s on 16 vCPUs (AMD EPYC).", "r²SCAN single point with a search for lower states in our DFT code, 2 runs (247 atoms): 108 to 349 s each on 32 vCPUs (AMD EPYC, AMD EPYC 9755).", "sketches of the reaction's routes from a model of springs: 6 s on 2 vCPUs (AMD EPYC).", "searches for saddles and their ends with a learned potential, and not DFT (247 atoms): 55 s on one shared H100.", "r²SCAN single point in our DFT code, 4 runs (247 atoms): 64 to 132 s each on 16 vCPUs (AMD EPYC, AMD EPYC 9755, Intel Xeon).", "r²SCAN relaxation of a reaction's end in our DFT code, 4 runs (247 atoms): 121 to 751 s each on 16 vCPUs (AMD EPYC, Intel Xeon).", "r²SCAN elastic band in our DFT code (247 atoms): 1,791 s on 32 vCPUs (AMD EPYC).", "r²SCAN single point with a search for lower states in our DFT code, 2 runs (247 atoms): 15 to 25 s each on one H100.", "HSE06 relaxation in our DFT code (247 atoms): 280 s on 32 vCPUs (AMD EPYC).", "HSE06 single point with a search for lower states in our DFT code (247 atoms): 54 s on one H200.", "HSE06 relaxation of a reaction's end in our DFT code, 2 runs (247 atoms): 17 to 28 s each on one H100.", "HSE06 elastic band in our DFT code (247 atoms): 173 s on one H100.", "HSE06 single point with a search for lower states in our DFT code, 3 runs (247 atoms): 54 to 55 s each on one H100.", "HISS single point with a search for lower states in our DFT code, 3 runs (247 atoms): 68 s each on one H100.", "HISS single point with a search for lower states in our DFT code (247 atoms): 81 s on one H200.", "r²SCAN displacements of hydrogen in our DFT code, 3 runs (247 atoms): 353 to 513 s each on 16 vCPUs (Intel Xeon)."]}